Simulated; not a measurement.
{"formula": "Sc4RhPt2Zn", "space_group": "R-3m", "property": "surface energy and work function", "of": {"face": "(0 1 -1 2)", "termination": "half a plane of Pt, with 2 Sc at 0.94 Å beneath it as cut"}, "method": {"name": "r²SCAN on a slab", "program": "dft", "known_error": "In our r²SCAN tests, work functions were 0.2 eV too low on average and up to 0.7 (37 faces of 16 crystals), and five elements' mean surface energies within 21% of measurement; compounds' are untested."}, "notes": ["The surface stress is rough: in our test on one face of a metal, it went from 0.8 to 1.9 N/m with the mesh and the thickness.", "The cut leaves half of one plane on each side, and a face that ends in a whole plane can have very different values.", "The cut breaks 21.5 Sc–Pt (2.81 to 2.85 Å), 16.1 Sc–Sc (3.23 to 3.34 Å), 10.8 Rh–Pt (3.28 Å), 5.4 Pt–Zn (3.27 Å), 5.4 Sc–Rh (2.82 Å) and 5.4 Sc–Zn (2.85 Å) bonds per nm², for the two new faces together.", "The slab is bare and stoichiometric. A learned potential (PET-OMat) chose its cut and starting positions, from which r²SCAN relaxed it. A reconstruction may have been missed, and no other thickness was tried.", "The values leave out spin–orbit coupling."], "values": {"surface_energy_J_per_m2": 1.52, "work_function_eV": 3.5, "tensile_surface_stress_averaged_over_directions_N_per_m": 2.3, "outer_atoms_move_out_from_slab_middle_A": {"Pt": -0.42}}, "structure": {"cell": {"a": 4.623, "c": 22.758}, "sites": [["Sc", "6c", 0, 0, 0.1227], ["Sc", "6c", 0, 0, 0.3731], ["Rh", "3a", 0, 0, 0], ["Pt", "6c", 0, 0, 0.2499], ["Zn", "3b", 0, 0, 0.5]], "relaxed_in": "r²SCAN", "starting_structure": "a calculated one from the Alexandria database", "slab": {"atoms": 24, "thickness_A": 11.3, "surface_cell": {"a": 4.62, "b": 8.04, "gamma": 90.0}}}, "ground_state": {"method": "r²SCAN", "program": "dft", "energy_above_hull_meV_per_atom": 9, "magnetic_order": "none"}, "notes_on_the_results": {"notes": ["Another cut of this face gives 1.55 J/m², as the mean of its two sides.", "Another cut of this face gives 1.53 J/m², as the mean of its two sides."]}, "run_times": {"this_property": ["The learned potential PET-OMat, first guess at the structure, which DFT may not use (8 atoms): 11 s on 4 vCPUs (AMD EPYC).", "The learned potential PET-OMat, screening and relaxations of candidate slabs, 3 runs (at most 112 atoms): from 55 s (1 face) to 4.8 min (15 faces) on 16 vCPUs, summing to 6.7 min.", "r²SCAN relaxation in a fixed cell, 7 runs (cell with vacuum): from 20 s (16 atoms, 64 k-points, 5 steps) to 4.2 min (48 atoms, 20 k-points, 5 steps) on 16 vCPUs (Intel Xeon), summing to 11 min.", "r²SCAN single point, 3 runs: from 53 s (16 atoms, 144 k-points, cell with vacuum) to 2.1 min (8 atoms, 1,428 k-points) on 4 vCPUs (Intel Xeon), summing to 4.1 min.", "r²SCAN single point, 10 runs: from 19 s (24 atoms, 84 k-points, cell with vacuum) to 4.5 min (48 atoms, 42 k-points, cell with vacuum) on 16 vCPUs, summing to 17 min.", "Together these used 9.8 vCPU-hours.", "These runs were for 7 cuts of its faces together."]}}